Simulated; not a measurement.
{"film": "amorphous Ga–Zn oxide (Ga:Zn = 5:1)", "defect": "one or two trapped holes", "series": "Trapped holes in amorphous Ga–Zn oxide (Ga:Zn = 5:1), from site to site", "method": "Plane-wave PAW DFT in our DFT code, at the one k-point (¼, ¼, ¼) and at the film's own fixed lattice. r²SCAN found the structures, with the middle of a smooth cutoff at 330 eV in the searches and then at 540 eV. HSE06, DD-PBE0 and HISS are single points at those structures, at 510 eV. DD-PBE0 has 1/ε∞ = 0.309 of exact exchange, by the film's calculated ε∞, and HISS is a double range-separated hybrid. An even number of electrons was relaxed without spin, and then tested for a lower magnetic state in r²SCAN, but not in the hybrids. \"HSE06, relaxed\" is no single point, but has each structure converged again in HSE06. At each charge DFT relaxed starting structures about the site. Where a first round of those gave a form of the wanted sort, with an even number of electrons, a learned potential proposed more. The lowest form of that sort was taken, which needn't be the lowest in the cell. Where hops were searched, it then settled, step by step, into any lower minimum that it reaches with its charge kept, either over less than 0.2 eV or, if that minimum is no hop away, by a way no higher than its lowest hop. The film wasn't annealed about it. No atom comes or goes, and charge 0 is the perfect film. At +2 two O are bonded, as a peroxide. The first starts lay within about 3.5 Å of the chosen O, and were followed wherever they relaxed to. At +1 one hole is trapped, within 4.2 Å of the chosen O, and may lie on other atoms. A single hole counts as trapped if two atoms have at least 0.45 of its spin in r²SCAN, by Hirshfeld's moments. r²SCAN tends to spread a hole, and to distort the film too little about it. It may find none where a hybrid would, and the hybrids' single points may bind one too weakly. That, or a missed form, would make the correlation energy U too low. So a hole was also relaxed in HSE06 directly, with the metals pushed back from one O near the defect, and the spin set there. It began from r²SCAN's lowest minimum, or from the form with no hole, and r²SCAN's starts may include its result. In \"HSE06, relaxed\", levels and comparisons between sites take the lower of the two forms, unless that hole went over 4.2 Å away. Where it's over 0.1 eV the lower, those comparisons leave out the other methods' values that involve this charge, as a film's means always do. They leave out those values in every method where HSE06's hole didn't stay at the defect, and r²SCAN's lies over 0.2 eV above one that spread or went elsewhere. A formation energy has the Fermi level at the same method's conduction edge and has Kumagai and Oba's correction for a charge's images. A level (q/q′) is the Fermi level at which those charges' lowest forms tie. Unless they say otherwise, levels are counted from the same method's conduction edge in the perfect cell, with its atoms at rest, so a positive one is in the band. The valence edge is that cell's highest filled level, and a level under it means that the holes would rather be in the band. Two charges' forms may lie at different places, and what is calculated from both then includes the energy of that move. The edges are from a 2×2×2 mesh through Γ. Electrons that spread over more than a quarter of the atoms are the band's, and give no value. Atoms' charges and spins, lengths and harmonic wavenumbers are r²SCAN's, the last with all but the defect's own atoms held. A free energy adds the ideal gases, those atoms' modes and an O₂'s spin states, less the chosen O's three modes for each O of the film that those atoms include or replace, and no other change in the film's vibrations or edges. To see whether the glass itself had relaxed, each of r²SCAN's forms was undone and relaxed, which can miss a gain. A form one hop away wasn't, and may include one. It's the end of a hop that was recorded, and others may end lower. In, Ga and Zn count as bonded to O, F or N within 2.65, 2.35 and 2.5 Å, and to Cl within 0.35 more. Two anions are bonded within 2.1 Å, or 2.3 with Cl. A metal's count of O leaves out an added O₂. Its bond to O is broken or made if it passes that length by 0.15 Å on both sides. Coordinates are in Å from the middle of the defect's anions, or from the O that has most of a lone hole, as are a form's distances to the chosen site and to other forms. The film's change leaves out any atom that is added or taken out, with its bonds.", "film's_making": "The film is modelled by 8 cubic, periodic and stoichiometric cells of 174 atoms, with no surface and no hydrogen of their own. A learned potential cooled each from a melt, at 10 K/ps from 1,900 to 700 K, at no pressure. r²SCAN relaxed the cells to zero pressure, though a cube keeps a shear stress of about 1 GPa, and aged them: it put a vacancy (neutral, and +2) or a proton at each O, or a hydride beside each metal atom, relaxed, undid that and relaxed again, and kept any form that was over 0.04 eV lower with no O–O or metal–metal bond. A wider search can still find lower ones. A sputtered or ALD film isn't made so, and its structure may differ.", "known_errors": "At 30 sites of ten such defects in three compositions, r²SCAN's search was repeated with up to twice the starts and other random shakes. Of their 55 forms, 51 kept their energy within 0.05 eV. The other four differed by 0.3 to 0.5 eV (20 to 35% of r²SCAN's mean gap), two each way, so a search can miss a lower form. In cells four times as large, relaxed again in r²SCAN at the lower cutoff and with no new search, 55 formation energies moved by 0.13 eV, and 39 levels by 0.12 (root mean squares; both about 9% of that gap). Those of charged added O, of two holes and of two trapped electrons moved by up to 0.5. One lone hole spread further there. At the same structures, 16 r²SCAN levels differed in VASP by 0.04 eV, and 47 formation energies by 0.08 (root mean squares; 3 and 6% of that gap). From each method's conduction edge, 27 two-electron levels of added O, and of N, F or Cl in an O's place, lay on average 0.60 eV higher in r²SCAN than in the RPA with G₀W₀'s edge, and 0.42 higher in HSE06 (20 and 14% of G₀W₀'s gap). DD-PBE0's and HISS's differed from the RPA's by 2 and 4% of it (root mean squares).", "lab_check": "No energy or level of this defect in an amorphous film was compared with a measurement, so those and their trends with composition are unchecked. We found no sound measured energy of a peroxide of In, Ga or Zn. In crystals, the enthalpies of making Li₂O₂, SrO₂ and BaO₂ from their metals' oxides and O₂ were compared with measured ones, at 298 K and with r²SCAN's harmonic modes. HSE06's were too high by 0.29 eV for each added O (a root mean square; 49% of their size), which misses our bar of 0.2 eV, DD-PBE0's by 49%, HISS's by 41% and r²SCAN's by 27%. HSE06's changes between metals were off by 17% of the measured changes, within our bar of 50%. In crystalline β-Ga₂O₃ a spin resonance is put down to a hole that traps itself on one O, though that is disputed. r²SCAN's search found none there, which is a miss. HSE06's direct relaxation was added after that, and so doesn't count, but traps one, with its level 0.14 eV (3% of the gap) over the valence edge. HSE06's gap of amorphous InGaZnO₄ is 21% under measured ones, and DD-PBE0's and HISS's are 8 to 9% over.", "cell": {"atoms": "Ga60 Zn12 O102", "side_Å": 12.83, "film's_density_g/cm³": 5.2}, "site": "cell 5, site 73, an O that was chosen for having the largest share of its cell's highest filled level in r²SCAN, though its defect then led to a lower form of the cell", "that_O_in_the_perfect_film": {"its_metals_(and_how_many_O_each_has)": "Ga at 1.82 Å (5 O), Ga at 1.86 Å (5 O), Ga at 1.92 Å (5 O)", "Bader_charge_e": -1.31, "electron's_potential_energy_over_the_mean_at_O_eV": 0.29, "atoms_within_3.5_Å_of_it_xyz": "O 0.00 0.00 0.00; Ga -0.37 -1.78 -0.10; Ga 1.29 1.14 -0.70; Ga -0.23 0.98 1.63; O 1.67 1.07 1.47; O -1.95 1.54 0.91; O -1.86 -1.39 -1.39; O 0.18 2.71 -0.40; O 0.83 -2.17 1.55; O 0.93 0.95 -2.51; O 0.92 -2.59 -1.31; O -0.86 -0.20 2.98; O 2.99 -1.17 -0.07; Ga -1.74 2.69 -0.49; O -1.75 -2.78 0.78"}, "cell's_gap_eV": {"r²SCAN": 2.32, "HSE06": 3.53, "DD-PBE0": 4.84, "HISS": 4.51, "HSE06, relaxed": 3.51}, "calculated_static_permittivity_in_the_correction": 11.0, "charges": [{"charge": "+2", "starting_structures": "46, of which 12 shared their charge with a band, or had no bond to hold it", "it_is": "a peroxide ion", "bonds": ["O–O at 1.465 Å"], "its_anions": [{"atom": "O", "its_metals_(and_how_many_O_each_has)": "Ga at 1.90 Å (4 O), Ga at 2.02 Å (5 O)", "Bader_charge_e": -0.73}, {"atom": "O", "its_metals_(and_how_many_O_each_has)": "Ga at 1.90 Å (5 O), Zn at 2.26 Å (5 O), Ga at 2.28 Å (5 O)", "Bader_charge_e": -0.69}], "from_the_chosen_site_Å": 3.18, "film's_change": {"furthest_move": "O by 3.40 Å", "move_over_0.5_Å": "6 O and 4 Ga", "bonds_broken": "10 Ga–O", "bonds_made": "7 Ga–O"}, "atoms_within_3.5_Å_xyz": "O 0.66 0.29 0.11; O -0.66 -0.29 -0.11; Ga -0.14 -2.02 -0.71; Ga 1.30 1.18 -1.44; Ga 1.36 0.54 1.99; Zn -1.95 0.23 1.67; Ga -1.93 1.17 -1.32; O -0.33 1.30 -2.29; O -0.13 -0.28 2.74; O 1.74 -2.20 -0.53; O -2.42 1.74 0.37; O 0.12 -1.48 -2.67; O 2.86 0.96 0.90; O 0.12 -2.93 1.20; O -2.69 -1.45 1.12; O 0.98 2.43 2.04; O 2.63 0.18 -2.27; O 1.89 2.79 -0.88", "its_own_atoms'_wavenumbers_cm⁻¹": [895, 598, 524, 366, 317, 247], "formation_energy_eV": {"r²SCAN": 4.78, "HSE06": 5.24, "DD-PBE0": 6.33, "HISS": 6.1, "HSE06, relaxed": 5.29}, "of_which_the_images'_correction_in_r²SCAN_eV": 0.47}, {"charge": "+1", "starting_structures": "13, of which 13 trapped their charge on other atoms", "no_form_in_r²SCAN": "r²SCAN found none here.", "the_hole_as_it_relaxed_in_HSE06_directly,_with_that_method's_lengths_and_spins": {"atoms_with_at_least_0.1_of_the_hole's_spin": [{"atom": "O", "its_metals_(and_how_many_O_each_has)": "Ga at 1.91 Å (5 O), Ga at 2.01 Å (5 O), Ga at 2.12 Å (5 O)", "spin": 0.79}], "from_the_chosen_site_Å": 0.11, "from_the_other_charges'_forms_Å": {"+2": 3.1}, "film's_change": {"furthest_move": "Ga by 0.21 Å"}, "formation_energy_eV": {"HSE06, relaxed": 3.33}}}], "levels_from_the_conduction_edge_eV": {"(+2/0)": {"r²SCAN": -2.39, "HSE06": -2.62, "DD-PBE0": -3.17, "HISS": -3.05, "HSE06, relaxed": -2.65}, "(+2/+1)": {"HSE06, relaxed": -1.97}, "(+1/0)": {"HSE06, relaxed": -3.33}}, "those_levels_over_the_valence_edge_eV": {"(+2/0)": {"r²SCAN": -0.08, "HSE06": 0.91, "DD-PBE0": 1.68, "HISS": 1.46, "HSE06, relaxed": 0.86}, "(+2/+1)": {"HSE06, relaxed": 1.54}, "(+1/0)": {"HSE06, relaxed": 0.18}}, "correlation_energy_U,_the_second_electron's_level_less_the_first's_eV": {"HSE06, relaxed": -1.36}, "notes": ["Adding this defect and undoing it lowered the cell by 0.85 eV in r²SCAN, so the search began again from the lower cell, in which the chosen O may have moved, and all values are counted from that.", "At charge +2, a lower form was kept from the search before that. Its film's change may include the difference between the two cells.", "In r²SCAN the level (+2/0) is under the valence edge, so that charge's holes would rather be in the band."], "note_on_the_runs": "A run of rough relaxations has up to four, with the time of all and the steps of the longest.", "run_times": ["rough r²SCAN relaxations of a search, in our DFT code, 64 runs (174 atoms): 67 to 2,741 s each on 4 vCPUs (AMD EPYC, Intel Xeon).", "relaxations with a learned potential, and not DFT, 2 runs (174 atoms): 7 to 8 s each on one shared H100.", "r²SCAN relaxation and single point, in our DFT code, 3 runs (174 atoms): 148 to 330 s each on 8 vCPUs (AMD EPYC, Intel Xeon).", "single points in HSE06, DD-PBE0, HISS, with the search for lower states, in our DFT code, 2 runs (174 atoms): 38 to 51 s each on one H100.", "HSE06 relaxation and single point, in our DFT code, 3 runs (174 atoms): 21 to 47 s each on one H100.", "r²SCAN force constants by finite differences, in our DFT code, 2 runs (174 atoms): 256 to 429 s each on 8 vCPUs (AMD EPYC).", "single points in r²SCAN, HSE06, DD-PBE0, HISS, with the search for lower states, in our DFT code (174 atoms): 153 s on one H100.", "single points in HSE06, with the search for lower states, in our DFT code (174 atoms): 38 s on one H100."]}